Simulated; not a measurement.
{"material": "ZrO2 with Sr on 3.12% of the cation sites and compensating vacancies on 1.56% of the O sites, as a (001) film at +1% biaxial strain", "series": ["Fluorite oxides with 1 Sr on cation sites and 1 anion vacancy, in a cell of 32 formula units, as a (001) film at +1% strain: the host changes", "ZrO2 with 1 Sr on cation sites and 1 anion vacancy, in a cell of 32 formula units, as a (001) film: the strain changes", "ZrO2 with 1 X on cation sites and 1 anion vacancy, in a cell of 32 formula units, as a (001) film at +1% strain: the element X changes"], "method": "Plane-wave PAW DFT in our DFT code, with static nuclei, in a neutral periodic cell of 32 formula units, Zr31SrO63. Structures were searched with the learned potential PET-MAD, which also proposed the steps, and relaxed on r²SCAN+rVV10's forces at the k-point (¼, ¼, ¼). Values in r²SCAN, PBEsol and LDA are each relaxed again in that functional, on its own lattice, and HSE06's are single points on the r²SCAN+rVV10 structures. Energies, gaps and charges are taken on four k-points that include Γ, after a search for lower electronic states, which also tries spin in the main method, and in the others if the gap is narrow. A gap is between the last filled and the first empty level there, a defect's included. The smooth cutoff is centred at 570 eV, or 510 eV in HSE06. The film is a bulk cell with no surfaces, whose plane is held at this strain from the same composition's stress-free polar phase (positive is tensile). It can stretch and shear out of that plane. The polar phase's long axis is a, its polar and spacer layers alternate along b, and its polar axis is c. Space groups are those of the pure oxides. The starting state was tested for a plateau by relaxing its atoms further, towards 0.001 eV/Å, and then its cell if they moved, and any fall of over 0.5 meV per formula unit was kept. The reversed states and any minimum on a route weren't tested so. The cations are in one fixed quasi-random arrangement. Coordinations are Hoppe's effective ones, with their weighted bond lengths. The dopants' and vacancies' sites aren't searched again in the reversed state, so it can differ in energy. Uniform reversal is a climbing elastic band on which the rows of anions along c are held in step, as is the ions' net shift along a and b. The atoms are otherwise free. A barrier is its top over the starting state. That top wasn't tested for a second unstable direction, so a lower way may lie beside it. The polarisation is half the charge that a reversal moves along c, by Berry phases. Those phases, and the images' and the reversed state's energies, are at (¼, ¼, ¼). The steepest slope is the field along c at which the band's own path would run downhill throughout. Nothing is relaxed in a field, so it only estimates the intrinsic coercive field. Real films switch by nuclei and moving walls, at lower fields. The free path holds no atoms, and its barrier depends on the cell's size. It was searched with PET-MAD, on which its way between the saddles rests. The other methods have only the saddle that is highest in the main one.", "known_errors": ["The checks against measurements give mean differences, for r²SCAN+rVV10 unless another method is named. Our marks were set beforehand. A value's is in brackets, and changes between compositions or stresses have to be within 50% of their size, with 80% going the right way.", "The polarisation by the tetragonal route, against spontaneous ones inferred from Y-doped HfO2 films: 12% off on 3 values (mark 20%). This met our marks.", "That polarisation, against √3 times the remanent one of (111) HfO2 films with Ce, Y or Zr: 2.1 times as large on 5 values (mark 20%); the changes are 46% off; 2 of 2 go the right way. This missed our marks. A remanent value counts only the part of a film that is polar and switches.", "The steepest slope of a uniform reversal's energy against its polarisation, on the route where it's least, against the coercive fields along c of (111) HfO2 films with Ce, Y or Zr: 7.7 times as large on 5 values (mark 50%). This missed our marks. Films switch by nuclei and moving walls.", "Barriers have no measured values. Other dopants weren't checked, nor the effects of vacancies or strain.", "VASP's r²SCAN+rVV10 differs by 4% on 22 barriers (of 74 meV per formula unit on average).", "In undoped crystals, on 24 barriers (of 106 meV per formula unit on average), the differences from the RPA are 5% for r²SCAN+rVV10, 7% for r²SCAN, 5% for PBEsol, 9% for LDA and 12% for HSE06.", "The free path is searched twice, the second time harder, and the lower sound one is kept. ", "Our DFT code warns that the Berry phases' mesh is coarse, but 2×2×4 k-points changed 15 polarisations by 0.3% at most.", "Another quasi-random arrangement of the dopants changed 48 uniform barriers by 11% on average, and 37 meV per formula unit at most."], "doubts": ["Some of these results are doubtful; see the notes after them."], "starting_state": {"r²SCAN+rVV10": {"a_b_c_A": [5.334, 5.117, 5.075], "volume_per_cation_site_A3": 34.63, "by_element": {"Sr": {"coordination": 6.3, "bond_A": 2.453, "bader_charge_e": 1.59}, "Zr": {"coordination": 6.6, "bond_A": 2.149, "bader_charge_e": 2.69}, "O": {"coordination": 3.3, "bond_A": 2.151, "bader_charge_e": -1.35}}, "mean_anion_shifts_from_fluorite_A": {"tetragonal_along_a": 0.361, "polar_along_c": 0.27, "antipolar_along_c": 0.267}, "mean_stress_in_the_plane_GPa": 4.0}, "gap_eV": {"r²SCAN+rVV10": 3.92, "HSE06": 5.02}}, "uniform_reversal": {"by the tetragonal structure": {"motion": "The threefold oxygens go back through their fluorite sites, and the same layers end polar.", "barrier_meV_per_formula_unit": {"r²SCAN+rVV10": 36.5, "LDA": 38.0, "HSE06": 33.1}, "polarisation_uC_per_cm2": {"r²SCAN+rVV10": 44.8, "r²SCAN": 42.5, "PBEsol": 45.7, "LDA": 48.1}, "steepest_slope_as_a_field_there_and_back_MV_per_cm": {"r²SCAN+rVV10": [9.3, 4.7], "LDA": [9.9, 5.7]}, "reversed_state's_energy_meV_per_formula_unit": {"r²SCAN+rVV10": 22.3, "r²SCAN": 20.5, "PBEsol": 19.6, "LDA": 20.7}, "no_field": "In r²SCAN and PBEsol the band takes another way, or is too irregular for one.", "r²SCAN+rVV10": {"tetragonal_minimum": "a distorted one, in which only 63% of the Hf and Zr that could have eight bonds keep them", "anions'_mean_travel_against_the_cations_A": 0.508, "effective_charge_of_an_anion_over_that_travel_e": -1.93, "images": {"charge_switched_uC_per_cm2": [0.0, 6.7, 14.0, 22.0, 29.6, 41.6, 49.3, 54.3, 61.1, 66.7, 76.0, 83.1, 89.5], "energy_meV_per_formula_unit": [0.0, 6.8, 21.0, 32.5, 35.8, 30.2, 26.1, 29.3, 34.7, 36.3, 33.0, 26.2, 22.3], "largest_force_left_eV_per_A": 0.03}}, "top": {"r²SCAN+rVV10": {"a_b_c_A": [5.334, 5.117, 5.092], "angles_deg": [90.8, 89.2, 90.0], "volume_per_cation_site_A3": 34.74, "by_element": {"Sr": {"coordination": 6.6, "bond_A": 2.429, "bader_charge_e": 1.59}, "Zr": {"coordination": 6.1, "bond_A": 2.135, "bader_charge_e": 2.69}, "O": {"coordination": 3.1, "bond_A": 2.139, "bader_charge_e": -1.35}}, "mean_anion_shifts_from_fluorite_A": {"tetragonal_along_a": 0.324, "polar_along_c": -0.104, "antipolar_along_c": -0.095}, "mean_stress_in_the_plane_GPa": 3.2}, "gap_eV": {"r²SCAN+rVV10": 4.25, "HSE06": 5.37}}}, "with the layers changing roles": {"motion": "The spacer layers turn polar as the polar ones turn into spacers. Halfway is the Pbcn structure, or the tetragonal one where the antipolar shift vanishes.", "barrier_meV_per_formula_unit": null, "polarisation_uC_per_cm2": {"r²SCAN+rVV10": 45.4, "r²SCAN": 42.8, "PBEsol": 46.1, "LDA": 48.8}, "reversed_state's_energy_meV_per_formula_unit": {"r²SCAN+rVV10": 17.7, "r²SCAN": 15.9, "PBEsol": 17.1, "LDA": 19.3}, "no_field": "The r²SCAN+rVV10 band left this route.", "antipolar_shift_near_halfway_A": {"r²SCAN+rVV10": 0.06, "r²SCAN": 0.24, "PBEsol": 0.24, "LDA": 0.23}, "r²SCAN+rVV10": {"anions'_mean_travel_against_the_cations_A": 0.515, "effective_charge_of_an_anion_over_that_travel_e": -1.93, "images": {"charge_switched_uC_per_cm2": [0.0, 5.8, 11.8, 18.1, 25.1, 32.5, 41.1, 48.1, 52.8, 60.1, 56.6, 50.4, 79.7, 84.3, 90.7], "energy_meV_per_formula_unit": [0.0, 4.1, 13.6, 24.6, 33.0, 36.0, 35.3, 35.6, 37.1, 40.3, 38.0, 0.4, 32.6, 28.4, 17.7], "largest_force_left_eV_per_A": 0.07}}, "top": {"r²SCAN+rVV10": {"a_b_c_A": [5.334, 5.117, 5.102], "angles_deg": [90.3, 87.6, 90.0], "volume_per_cation_site_A3": 34.78, "by_element": {"Sr": {"coordination": 6.5, "bond_A": 2.433, "bader_charge_e": 1.59}, "Zr": {"coordination": 6.1, "bond_A": 2.13, "bader_charge_e": 2.69}, "O": {"coordination": 3.1, "bond_A": 2.134, "bader_charge_e": -1.35}}, "mean_anion_shifts_from_fluorite_A": {"tetragonal_along_a": 0.328, "polar_along_c": -0.066, "antipolar_along_c": 0.122}, "mean_stress_in_the_plane_GPa": 2.3}, "gap_eV": {"r²SCAN+rVV10": 4.14, "HSE06": 5.26}}}, "across the cation planes": {"motion": "The threefold oxygens go on through a plane of cations, by the Pbcm structure. That moves charge the opposite way to the other two routes.", "barrier_meV_per_formula_unit": {"r²SCAN+rVV10": 132.5, "r²SCAN": 147.0, "PBEsol": 136.3, "LDA": 129.7, "HSE06": 167.2}, "polarisation_uC_per_cm2": {"r²SCAN+rVV10": 65.9, "r²SCAN": 67.6, "PBEsol": 65.8, "LDA": 65.0}, "steepest_slope_as_a_field_there_and_back_MV_per_cm": {"r²SCAN+rVV10": [14.4, 14.4], "r²SCAN": [15.3, 15.2], "PBEsol": [14.9, 14.9], "LDA": [15.1, 15.1]}, "reversed_state's_energy_meV_per_formula_unit": {"r²SCAN+rVV10": -0.1, "r²SCAN": 0.0, "PBEsol": -0.1, "LDA": -0.1}, "r²SCAN+rVV10": {"anions'_mean_travel_against_the_cations_A": 0.708, "effective_charge_of_an_anion_over_that_travel_e": -2.04, "images": {"charge_switched_uC_per_cm2": [0.0, 8.3, 18.7, 32.0, 48.0, 65.8, 83.6, 99.7, 113.0, 123.5, 131.7], "energy_meV_per_formula_unit": [0.0, 7.9, 34.4, 75.4, 114.7, 132.2, 114.8, 75.6, 34.7, 7.9, -0.1], "largest_force_left_eV_per_A": 0.04}}, "top": {"r²SCAN+rVV10": {"a_b_c_A": [5.334, 5.117, 4.938], "volume_per_cation_site_A3": 33.7, "by_element": {"Sr": {"coordination": 6.3, "bond_A": 2.474, "bader_charge_e": 1.59}, "Zr": {"coordination": 6.2, "bond_A": 2.14, "bader_charge_e": 2.67}, "O": {"coordination": 3.1, "bond_A": 2.13, "bader_charge_e": -1.34}}, "mean_anion_shifts_from_fluorite_A": {"tetragonal_along_a": 0.356, "polar_along_c": 0.607, "antipolar_along_c": 0.607}, "mean_stress_in_the_plane_GPa": 4.7}, "gap_eV": {"r²SCAN+rVV10": 3.57, "HSE06": 4.67}}}}, "easiest_uniform_route": {"r²SCAN+rVV10": "by the tetragonal structure", "LDA": "by the tetragonal structure", "HSE06": "by the tetragonal structure"}, "lowest_free_path_found": {"search": "PET-MAD relaxed 14 paths, towards 3 reversed states. The one that was kept, by its r²SCAN+rVV10 top, began as the route with the layers changing roles, taken as a moving front. It has 3 high summits in PET-MAD, of which r²SCAN+rVV10 refined 1.", "barrier_meV_per_formula_unit": {"r²SCAN+rVV10": 30.4, "r²SCAN": 23.8, "PBEsol": 26.7, "LDA": 34.6, "HSE06": 18.6}, "PET-MAD": {"deepest_well_on_the_way_under_both_polar_states_meV_per_formula_unit": 12}, "r²SCAN+rVV10": {"barrier_eV_per_cell": 0.97, "barrier_over_the_lowest_uniform_one": 0.83, "rows_of_oxygen_at_the_top": {"under a fifth of the way": 0, "on their way": 4, "over four fifths of the way": 12}}, "top": {"r²SCAN+rVV10": {"a_b_c_A": [5.334, 5.117, 5.117], "angles_deg": [90.3, 87.4, 90.0], "volume_per_cation_site_A3": 34.88, "by_element": {"Sr": {"coordination": 6.0, "bond_A": 2.425, "bader_charge_e": 1.6}, "Zr": {"coordination": 6.3, "bond_A": 2.133, "bader_charge_e": 2.68}, "O": {"coordination": 3.2, "bond_A": 2.138, "bader_charge_e": -1.35}}, "mean_anion_shifts_from_fluorite_A": {"tetragonal_along_a": 0.373, "polar_along_c": -0.178, "antipolar_along_c": 0.256}, "mean_stress_in_the_plane_GPa": 1.5}, "gap_eV": {"r²SCAN+rVV10": 3.98, "HSE06": 5.1}}}, "changes": {"from": "ZrO2 with Sr on 3.12% of the cation sites and compensating vacancies on 1.56% of the O sites, as a (001) film at 0% biaxial strain", "the barrier to uniform reversal by the tetragonal structure, in meV per formula unit": {"r²SCAN+rVV10": -2.4, "LDA": 2.9, "HSE06": -2.4, "methods_agree_on_the_sign": "no among these, but there is no value in r²SCAN and PBEsol", "note": "The other case's record lists a doubt on this."}, "the barrier to uniform reversal across the cation planes, in meV per formula unit": {"r²SCAN+rVV10": 1.9, "r²SCAN": 4.5, "PBEsol": 1.2, "LDA": -3.0, "HSE06": 5.3, "methods_agree_on_the_sign": "no"}, "the barrier on the lowest free path found, in meV per formula unit": {"r²SCAN+rVV10": -1.6, "r²SCAN": -8.3, "PBEsol": -1.9, "LDA": 2.9, "HSE06": -16.0, "methods_agree_on_the_sign": "no", "note": "The two paths lead to different reversed states, by different routes, which the methods can rank differently."}, "the polarisation that reverses by the tetragonal structure, in μC/cm²": {"r²SCAN+rVV10": -3.3, "r²SCAN": -3.8, "PBEsol": -3.2, "LDA": -2.4, "methods_agree_on_the_sign": "yes"}, "the polarisation that reverses across the cation planes, in μC/cm²": {"r²SCAN+rVV10": 1.4, "r²SCAN": 1.7, "PBEsol": 1.2, "LDA": 0.4, "methods_agree_on_the_sign": "yes"}}, "r²SCAN+rVV10_structure_at_the_top_by_the_tetragonal_structure": {"cell_A": [[10.668, 0.0, 0.0], [0.0, 10.233, 0.0], [0.137, -0.139, 10.182]], "fractional_positions": {"Sr": "0.9906 0.9959 0.0197", "Zr": "0.9964 0.0041 0.5313; 0.0049 0.2371 0.2721; 0.0129 0.2488 0.7785; 0.9941 0.5046 0.0298; 0.9925 0.4897 0.5135; 0.0053 0.7471 0.2813; 0.0259 0.7310 0.7618; 0.2531 0.9984 0.2675; 0.2618 0.0093 0.7778; 0.2394 0.2449 0.0238; 0.2412 0.2473 0.5221; 0.2549 0.5034 0.2770; 0.2678 0.5078 0.7809; 0.2368 0.7438 0.0307; 0.2474 0.7554 0.5223; 0.4969 0.0025 0.0235; 0.4945 0.0013 0.5232; 0.4993 0.2421 0.2713; 0.5092 0.2522 0.7720; 0.4928 0.5076 0.0271; 0.4913 0.4986 0.5177; 0.5071 0.7429 0.2807; 0.5166 0.7455 0.7725; 0.7490 0.0073 0.2755; 0.7467 0.0203 0.7659; 0.7375 0.2466 0.0264; 0.7422 0.2575 0.5170; 0.7538 0.5040 0.2757; 0.7670 0.5130 0.7784; 0.7393 0.7458 0.0366; 0.7566 0.7587 0.5286", "O": "0.1474 0.1226 0.1567; 0.0969 0.1194 0.4028; 0.1528 0.1146 0.6457; 0.1180 0.1296 0.8913; 0.0754 0.3526 0.1210; 0.1537 0.3669 0.3787; 0.0822 0.3551 0.6224; 0.1725 0.3668 0.8753; 0.1431 0.6060 0.1503; 0.1014 0.6211 0.4043; 0.1615 0.6239 0.6553; 0.1128 0.6176 0.9034; 0.1020 0.8480 0.1446; 0.1617 0.8663 0.3827; 0.0941 0.8594 0.6251; 0.1592 0.8632 0.8755; 0.3940 0.1374 0.1376; 0.3464 0.1327 0.3878; 0.4011 0.1402 0.6385; 0.3586 0.1430 0.8902; 0.3297 0.3969 0.1201; 0.4055 0.3868 0.3736; 0.3317 0.3953 0.6219; 0.4240 0.4029 0.8698; 0.3929 0.6393 0.1482; 0.3525 0.6318 0.3966; 0.4121 0.6375 0.6444; 0.3617 0.6442 0.8968; 0.3378 0.8967 0.1142; 0.4093 0.8864 0.3777; 0.3425 0.8939 0.6254; 0.4284 0.8997 0.8659; 0.6385 0.1125 0.1450; 0.5966 0.1196 0.3935; 0.6468 0.1311 0.6419; 0.6023 0.1261 0.8946; 0.5779 0.3579 0.1248; 0.6534 0.3647 0.3768; 0.5847 0.3708 0.6271; 0.6729 0.3680 0.8756; 0.6402 0.6135 0.1519; 0.6028 0.6189 0.4005; 0.6645 0.6343 0.6549; 0.6111 0.6260 0.9025; 0.5839 0.8598 0.1350; 0.6584 0.8669 0.3920; 0.6008 0.8810 0.6429; 0.6918 0.8810 0.8984; 0.8741 0.1465 0.1616; 0.8470 0.1186 0.4100; 0.9006 0.1318 0.6529; 0.8505 0.1395 0.8927; 0.8261 0.4019 0.1140; 0.9004 0.3768 0.3748; 0.8317 0.3934 0.6237; 0.9250 0.4075 0.8665; 0.8949 0.6311 0.1549; 0.8492 0.6236 0.4043; 0.9133 0.6226 0.6463; 0.8661 0.6626 0.8972; 0.8354 0.8762 0.1494; 0.9074 0.8725 0.4045; 0.8541 0.8794 0.6650"}}, "notes_on_the_results": {"doubts": ["In r²SCAN the band by the tetragonal structure settled on another way than in r²SCAN+rVV10, so its top (32.1 meV per formula unit) isn't counted as this route's barrier.", "In PBEsol the band by the tetragonal structure settled on another way than in r²SCAN+rVV10, so its top (35.2 meV per formula unit) isn't counted as this route's barrier.", "A force of 0.07 eV/Å is left in the top of the route with the layers changing roles.", "In r²SCAN+rVV10 the band with the layers changing roles doubles back, so its top (40.4 meV per formula unit) isn't counted as this route's barrier, and nor are the other methods'.", "On the free path HSE06 has only a point at the r²SCAN+rVV10 top, and is much lower there. Its own top may lie elsewhere on that path and be higher."]}, "run_times": ["tighter r²SCAN+rVV10 relaxations of the phases in our DFT code, 6 runs (95 atoms): 72 to 176 s each on 8 vCPUs (AMD EPYC, Intel Xeon).", "one route's r²SCAN+rVV10 relaxations and elastic bands in our DFT code, with starts and steps from PET-MAD, 5 runs (95 atoms): 558 to 2,599 s each on 8 vCPUs (AMD EPYC, Intel Xeon).", "a search for paths with PET-MAD, and its r²SCAN+rVV10 saddles in our DFT code, 2 runs (95 atoms): 1,181 to 2,622 s each on 16 vCPUs (Intel Xeon).", "r²SCAN+rVV10 single points in our DFT code, with a search for lower electronic states and Bader charges (95 atoms): 1,251 s on 8 vCPUs (AMD EPYC).", "the phases, bands and saddle relaxed again in r²SCAN, in our DFT code, with steps from PET-MAD (95 atoms): 7,300 s on 8 vCPUs (Intel Xeon).", "tighter r²SCAN relaxations of the phases in our DFT code (95 atoms): 406 s on 8 vCPUs (Intel Xeon).", "r²SCAN single points in our DFT code, with a search for lower electronic states (95 atoms): 1,415 s on 8 vCPUs (Intel Xeon).", "the phases, bands and saddle relaxed again in PBEsol, in our DFT code, with steps from PET-MAD (95 atoms): 3,090 s on 8 vCPUs (AMD EPYC).", "tighter PBEsol relaxations of the phases in our DFT code (95 atoms): 450 s on 8 vCPUs (Intel Xeon).", "PBEsol single points in our DFT code, with a search for lower electronic states (95 atoms): 402 s on 8 vCPUs (Intel Xeon).", "the phases, bands and saddle relaxed again in LDA, in our DFT code, with steps from PET-MAD (95 atoms): 4,475 s on 8 vCPUs (Intel Xeon).", "tighter LDA relaxations of the phases in our DFT code (95 atoms): 308 s on 8 vCPUs (Intel Xeon).", "LDA single points in our DFT code, with a search for lower electronic states (95 atoms): 686 s on 8 vCPUs (Intel Xeon).", "HSE06 single points in our DFT code, with a search for lower electronic states (95 atoms): 4,487 s on 16 vCPUs (Intel Xeon).", "r²SCAN+rVV10 single points in our DFT code, with a search for lower electronic states and Berry phases (95 atoms): 2,189 s on 8 vCPUs (AMD EPYC).", "r²SCAN single points in our DFT code, with a search for lower electronic states and Berry phases (95 atoms): 4,429 s on 8 vCPUs (Intel Xeon).", "PBEsol single points in our DFT code, with a search for lower electronic states and Berry phases (95 atoms): 1,582 s on 8 vCPUs (Intel Xeon).", "LDA single points in our DFT code, with a search for lower electronic states and Berry phases (95 atoms): 2,119 s on 8 vCPUs (Intel Xeon)."]}